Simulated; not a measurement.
{"formula": "NiGa", "space_group": "Pm-3m", "property": "phonon spectrum", "method": {"name": "harmonic phonons by finite displacements in r²SCAN", "program": "The DFT code for the forces and phonopy 4.13 for the interpolation, with our own scripts for the force constants and sums", "known_error": "In our tests on crystals that r²SCAN makes metals without moments, the entropy at 298 K was typically 2% from the measured one and at worst 13% too low (13 crystals), the highest optical frequency at Γ, without any longitudinal shift, typically 4% and at worst 14% (14), and the zone's boundary wasn't tested."}, "notes": ["The force constants are from frozen waves at 10 distinct wavevectors, on a superlattice that is at least 11 Å across.", "The electrons are smeared by 0.15 eV, which weakens any anomaly that comes from the Fermi surface.", "The sums over the modes are given whether or not the crystal survives to each temperature, and leave out anharmonicity, thermal expansion and the electrons' part.", "The k-points can move a metal's low modes far: in our tests a denser mesh raised one by half in one metal, and made a large imaginary one real in another.", "An instability that the Fermi surface causes between the calculated wavevectors could be missed, as could a weak one to a uniform strain.", "The Debye temperature is that of a Debye spectrum with the same mean frequency, and can lie far from the usual one, which rests on the sound waves.", "The dispersion's lines are in the reciprocal axes of the conventional cell, and run from Γ up to the wave that doubles the primitive cell. A point with * is interpolated, which is least sure for the lowest branches, and can make a real mode imaginary.", "The remaining notes are on the crystal's structure and ground state.", "A real form can lie above another if it is made at high pressure or temperature. DFT can also misrank two forms, as r²SCAN puts rutile above anatase, and hcp Co above bcc."], "values": {"has_imaginary_modes": false, "highest_frequency_cm-1": 248, "optical_frequencies_at_gamma_cm-1": [214, 214, 214], "frequencies_at_zone_boundary_cm-1": {"M": [81, 81, 151, 166, 248, 248], "X": [135, 135, 155, 155, 192, 219], "R": [147, 147, 147, 200, 200, 200]}, "dispersion_cm-1": {"(ζ, 0, 0)": {"ζ = 0": [0, 0, 0, 214, 214, 214], "ζ = 1/8*": [47, 47, 66, 209, 209, 215], "ζ = 1/4": [86, 86, 124, 194, 194, 220], "ζ = 3/8*": [117, 117, 170, 172, 172, 222], "ζ = 1/2": [135, 135, 155, 155, 192, 219]}, "(ζ, ζ, 0)": {"ζ = 0": [0, 0, 0, 214, 214, 214], "ζ = 1/8*": [24, 64, 105, 200, 204, 219], "ζ = 1/4": [40, 114, 148, 181, 195, 230], "ζ = 3/8*": [69, 108, 146, 163, 234, 243], "ζ = 1/2": [81, 81, 151, 166, 248, 248]}, "(ζ, ζ, ζ)": {"ζ = 0": [0, 0, 0, 214, 214, 214], "ζ = 1/8*": [48, 48, 131, 189, 213, 213], "ζ = 1/4": [79, 79, 138, 210, 210, 212], "ζ = 3/8*": [116, 116, 117, 206, 206, 224], "ζ = 1/2": [147, 147, 147, 200, 200, 200]}}, "density_of_states": {"bin_width_cm-1": 20, "percent_of_modes": [0, 1, 2, 5, 10, 13, 11, 9, 8, 10, 9, 19, 3]}, "mean_frequency_cm-1": 158, "mean_frequency_by_element_cm-1": {"Ni": 144, "Ga": 172}, "debye_temperature_of_the_mean_frequency_K": 303, "widest_gap_cm-1": 0, "zero_point_energy_meV_per_atom": 29.4, "vibrational_free_energy_meV_per_atom": {"50 K": 29, "100 K": 25, "200 K": 6, "298 K": -25, "600 K": -162, "1000 K": -403}, "vibrational_entropy_J_per_K_mol_atoms": {"50 K": 3.3, "100 K": 11.5, "200 K": 25.2, "298 K": 34.4, "600 K": 51.3, "1000 K": 64.0}, "isochoric_heat_capacity_J_per_K_mol_atoms": {"50 K": 7.3, "100 K": 16.4, "200 K": 22.2, "298 K": 23.6, "600 K": 24.6, "1000 K": 24.8}, "isochoric_specific_heat_at_298_K_J_per_g_K": 0.368, "mean_on_site_force_constant_N_per_m": {"Ni": 82, "Ga": 134}, "rms_displacement_along_one_axis_at_298_K_Å": {"Ni": 0.103, "Ga": 0.084}, "rms_displacement_along_one_axis_at_0_K_Å": {"Ni": 0.049, "Ga": 0.041}}, "structure": {"cell": {"a": 2.878}, "sites": [["Ni", "1a", 0, 0, 0], ["Ga", "1b", 0.5, 0.5, 0.5]], "relaxed_in": "r²SCAN", "starting_structure": "a measured one from the Crystallography Open Database"}, "ground_state": {"method": "r²SCAN", "program": "dft", "energy_above_hull_meV_per_atom": 41, "magnetic_order": "none"}, "notes_on_the_results": {"notes": ["The zone's boundary is listed only where a wave doubles the cell. The softest mode there has 59% of its kinetic energy on Ni and 41% on Ga. Ni moves furthest.", "The spectrum has no gap wider than 6 cm⁻¹.", "The remaining notes are on the crystal's structure and ground state.", "The crystal lies 41 meV per atom above another structure of this formula, one built by analogy with a form of NiIn, in space group P6/mmm."]}, "run_times": {"this_property": ["r²SCAN single point (2 atoms, 24×24×24 k-mesh): 9 s on 4 vCPUs (AMD EPYC).", "r²SCAN single point, 11 runs: from 22 s (2 atoms, 24×24×24 k-mesh) to 90 s (8 atoms, 3,456 k-points) on 16 vCPUs (AMD EPYC), summing to 11 min.", "phonopy, phonon spectrum and thermal properties from given force constants (2 atoms): 2 s on 4 vCPUs (AMD EPYC).", "phonopy, phonon density of states from given force constants (2 atoms): 2 s on 4 vCPUs (AMD EPYC).", "phonopy, phonon dispersion from given force constants (2 atoms): 2 s on 4 vCPUs (AMD EPYC).", "Together these used 3.0 vCPU-hours."]}}